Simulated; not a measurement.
{"formula": "CoP3", "space_group": "Im-3", "property": "the elastic constants, and the bulk, shear and Young's moduli", "method": {"name": "small strains, starting from the crystal as relaxed in r²SCAN+D4", "program": "our DFT code", "run_in": "r²SCAN+D4", "as_run": ["Our DFT code strained the relaxed crystal, in r²SCAN+D4."], "in_general": "The cell is strained slightly along each independent direction, its atoms are relaxed, and the elastic constants are read from the stresses, in the ground state's own method and magnetic order. The moduli are Hill's means for a dense polycrystal at 0 K. They say how a perfect crystal gives at first, and nothing of when it yields or breaks. Our DFT code, VASP or ABINIT gives the forces and stresses, and our own scripts fit the constants to them. Outside our DFT code they also relax the atoms, and they correct VASP's stress for its cutoff."}, "notes": ["Our DFT code strained the relaxed crystal, in r²SCAN+D4."], "structure": {"cell": {"a": 7.664}, "sites": [["Co", "8c", 0.25, 0.25, 0.25], ["P", "24g", 0, 0.1456, 0.3477]], "relaxed_in": "r²SCAN+D4", "starting_structure": "a measured one from the Crystallography Open Database"}, "values": {"bulk_modulus_in_GPa": 163, "shear_modulus_in_GPa": 133, "Young's_modulus_in_GPa": 314}, "notes_on_the_results": {"notes": ["Elastic constants in GPa (atoms relaxed under strains of about 2%): C₁₁ = 352, C₁₂ = 67.8, C₄₄ = 127.", "A polycrystal, by Hill's mean: bulk modulus 163 GPa, shear modulus 133 GPa, Young's modulus 314 GPa, Poisson's ratio 0.18.", "A scan of these strained cells with the program dftd4 found no sharp step in D4."]}, "run_times": {"this_calculation": ["Our DFT code, r²SCAN+D4 relaxation in a fixed cell for the elastic constants, 3 runs (16 atoms, 10×10×10 k-mesh): from 36 s (3 steps) to 3.9 min (5 steps) on 16 vCPUs, summing to 6.5 min.", "dftd4, D4 dispersion coefficients under strain (16 atoms): 2 s on 4 vCPUs (AMD EPYC).", "Together these used 1.7 vCPU-hours."]}}